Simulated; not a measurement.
{"formula": "FrBaTaS4", "space_group": "P2_1/m", "property": "electric field gradients and quadrupole couplings", "method": {"name": "r²SCAN+rVV10", "program": "dft", "known_error": "In our tests on 74 crystals, 83 quadrupole couplings of various elements lay typically 10% from the measured ones, and within 25% four times in five, though small ones can be far off."}, "notes": ["The gradients are for atoms at rest. Vzz is the tensor's principal value of largest size. A coupling is the size of eQVzz/h, for the isotope's tabulated quadrupole moment Q (Stone, IAEA, INDC(NDS)-0833, 2021). A site's number counts its element's sites in the structure's order.", "Spin–orbit coupling is left out, which can move the gradients at and beside Ta. In our tests it moved some heavy elements' by next to nothing, and Bi's in Bi₂Se₃ by over half.", "We haven't compared a gradient at Fr with measurement, so the known error doesn't cover it.", "The remaining notes are on the crystal's structure and ground state.", "Nearly all the compounds of Fr from which the hull is built are copies of like elements' compounds, so a missing competing phase is likelier than usual.", "The gap in r²SCAN+rVV10 is typically 20 to 30% too narrow, by our tests."], "values": {"sites": {"Fr": {"Vzz_1e21_V_per_m2": 9.52, "asymmetry": 0.05}, "Ba": {"Vzz_1e21_V_per_m2": -7.92, "asymmetry": 0.73, "isotope": "137Ba", "quadrupole_coupling_size_MHz": 45.2, "highest_NQR_line_MHz": 24.5}, "Ta": {"Vzz_1e21_V_per_m2": -10.9, "asymmetry": 0.42, "isotope": "181Ta", "quadrupole_coupling_size_MHz": 833, "highest_NQR_line_MHz": 175}, "S1": {"Vzz_1e21_V_per_m2": -1.25, "asymmetry": 0.24, "Vzz_axis": "at 20° to its shortest bond (to Ta)", "isotope": "33S", "quadrupole_coupling_size_MHz": 2.1, "highest_NQR_line_MHz": 1.06}, "S2": {"Vzz_1e21_V_per_m2": 1.77, "asymmetry": 0.41, "Vzz_axis": "at 80° to its shortest bond (to Ta)", "isotope": "33S", "quadrupole_coupling_size_MHz": 2.98, "highest_NQR_line_MHz": 1.53}, "S3": {"Vzz_1e21_V_per_m2": -1.7, "asymmetry": 0.44, "Vzz_axis": "towards a neighbouring Ta", "isotope": "33S", "quadrupole_coupling_size_MHz": 2.86, "highest_NQR_line_MHz": 1.47}}}, "structure": {"cell": {"a": 6.807, "b": 7.074, "c": 10.044, "beta": 110.75}, "sites": [["Fr", "2e", 0.1551, 0.25, 0.4134], ["Ba", "2e", 0.2825, 0.25, 0.972], ["Ta", "2e", 0.6736, 0.25, 0.7989], ["S", "2e", 0.857, 0.25, 0.0382], ["S", "2e", 0.8971, 0.25, 0.6777], ["S", "4f", 0.5395, 0.0061, 0.2482]], "relaxed_in": "r²SCAN+rVV10", "starting_structure": "a guess, made by putting other elements into another crystal's structure, with its cell estimated from like compounds, by learned potentials and a fit to DFT's volumes"}, "ground_state": {"method": "r²SCAN+rVV10", "program": "dft", "energy_above_hull_meV_per_atom": 0, "magnetic_order": "none"}, "notes_on_the_results": {"notes": ["By Löwdin's projections, S1's p orbital along the axis of Vzz holds 1.54 electrons, and the two across it 1.58 each on average; S2's p orbital along the axis of Vzz holds 1.58 electrons, and the two across it 1.59 each on average; S3's p orbital along the axis of Vzz holds 1.52 electrons, and the two across it 1.59 each on average. These counts move charge from anions to cations, so they compare only between sites with like neighbours, and to about 0.03 electron. In our tests an imbalance of under 0.2 electron followed the gradient poorly."]}, "run_times": {"this_property": ["r²SCAN+rVV10 single point with electric field gradients (14 atoms, 90 k-points): 18 s on 16 vCPUs (Intel Xeon).", "r²SCAN+rVV10 single point (14 atoms, 90 k-points): 13 s on 16 vCPUs (AMD EPYC).", "Together these used 8.3 vCPU-minutes."]}}